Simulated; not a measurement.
{"formula": "Sr2Au4Ge3Sb", "space_group": "P-4m2", "property": "Mössbauer parameters", "of": {"nucleus": "121Sb"}, "method": {"name": "r²SCAN", "program": "dft", "known_error": "In our tests its isomer shifts missed 16 measured ones by 0.5 mm/s on average, and its quadrupole couplings missed 83 measured ones of various elements, three of them Sb's, by 10% in the median."}, "notes": ["The parameters are for atoms at rest. Velocities are for the γ ray of 37.13 keV. The coupling is eQVzz, for the ground level's tabulated quadrupole moment Q of −543 mb (Stone, IAEA, INDC(NDS)-0833, 2021).", "The isomer shift is against InSb, from the density at the nucleus by a straight line that is fitted to the measured shifts of 16 sites. In our tests that line put InSb itself at +0.47 mm/s, and not at zero. How well it ranks similar crystals hasn't been tested.", "Spin–orbit coupling is left out, which can move the gradients at and beside Au and Sb. In our tests it moved some heavy elements' by next to nothing, and Bi's in Bi₂Se₃ by over half."], "values": {"sites": {"Sb": {"isomer_shift_mm_per_s": -1.19, "quadrupole_coupling_mm_per_s": 4.31, "Vzz_1e21_V_per_m2": -9.82, "asymmetry": 0, "Vzz_axis": "along c"}}}, "structure": {"cell": {"a": 4.55, "c": 10.917}, "sites": [["Sr", "2g", 0, 0.5, 0.2371], ["Au", "1a", 0, 0, 0], ["Au", "1b", 0.5, 0.5, 0], ["Au", "2g", 0, 0.5, 0.6468], ["Ge", "1c", 0.5, 0.5, 0.5], ["Ge", "2g", 0, 0.5, 0.8763], ["Sb", "1d", 0, 0, 0.5]], "relaxed_in": "r²SCAN", "starting_structure": "a calculated one from the Alexandria database"}, "ground_state": {"method": "r²SCAN", "program": "dft", "energy_above_hull_meV_per_atom": 67, "magnetic_order": "none"}, "notes_on_the_results": {"notes": ["By Löwdin's projections, Sb's valence shell holds 1.68 s and 3.46 p electrons, of which the p orbital along the axis of Vzz holds 1.26 electrons, and the two across it 1.10 each on average. These counts move charge from anions to cations, so they compare only between sites with like neighbours, and to about 0.03 electron. In our tests an imbalance of under 0.2 electron followed the gradient poorly. In a few test crystals an s electron was worth about −19 mm/s of shift, and a p electron +1."]}, "run_times": {"this_property": ["r²SCAN single point with electric field gradients (10 atoms, 1,690 k-points): 24 s on 16 vCPUs (AMD EPYC).", "r²SCAN single point with electric field gradients (10 atoms, 784 k-points): 50 s on 4 vCPUs (AMD EPYC).", "r²SCAN single point (10 atoms, 384 k-points): 44 s on 4 vCPUs (AMD EPYC).", "Together these used 13 vCPU-minutes."]}}